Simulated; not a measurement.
{"formula": "CoNiSn4", "space_group": "P4/mmm", "property": "relaxed structure and formation energy", "method": {"name": "r²SCAN", "program": "dft", "known_error": "On alloys and other crystals with few anions or none in our tests, it missed measured formation enthalpies by 0.05 eV per atom and volumes by 1.5% on average. Its competing phases and elements may have used any of our builds. Put on one zero, their energies agreed within 0.13 meV per atom in nine of ten, but about one magnetic run in fifty ended in another state."}, "notes": ["A learned potential took the relaxation's first steps, and DFT finished it. No distortion of lower symmetry was looked for, except any that an order of spins or orbitals brings, so the crystal may be unstable against one.", "The values with spin–orbit coupling rest on a further run, with no atom moved. All the others leave it out.", "The hull is built from a list of measured and predicted phases of these elements, in the same method. Most of those were relaxed by a learned potential and then loosely by DFT, which in a few left the potential's cell as it was.", "In our tests the cohesive energies of 22 transition metals missed by 0.4 eV per atom on average, and a compound carries its elements' errors in proportion.", "The states at the Fermi level are averaged over about 0.1 eV.", "r²SCAN puts the magnetic metals Cr, Fe and Co too low in energy beside many of their compounds, so one that has been made can seem unstable, most of all where that element is among its competing phases. In our tests, the formation energies of CoSb, Co₂P, Zr₂Co, HfCo₂, FeGe, FeSi and Cr₃Si lay about 0.1 to 0.2 eV per atom above measured ones, but those of Pt's alloys with Cr or Fe (CrPt₃, FePt, FePt₃ and Fe₃Pt) lay about as far below. r²SCAN puts grey tin, the reference for Sn, about 0.1 eV per atom too far below white tin, the metal (against the real difference in Mehl et al., arXiv:2010.07168). So a metal's formation energy can be about 0.1 eV too high for each Sn atom, as our fit to measured intermetallics also finds, with a wide scatter. That changes its energy above the hull only where elemental Sn is a competing phase."], "caution": "Some of these results are doubtful; see the notes after them.", "structure": {"cell": {"a": 4.366, "c": 6.163}, "sites": [["Co", "1a", 0, 0, 0], ["Ni", "1d", 0.5, 0.5, 0.5], ["Sn", "4i", 0, 0.5, 0.2477]], "relaxed_in": "r²SCAN", "before_relaxation": {"source": "a calculated one from the Alexandria database", "space_group": "P4/mmm", "cell": {"a": 4.42, "c": 6.236}, "sites": [["Co", "1a", 0, 0, 0], ["Ni", "1d", 0.5, 0.5, 0.5], ["Sn", "4i", 0, 0.5, 0.2476]]}}, "values": {"formation_energy_eV_per_atom": -0.052, "energy_above_hull_meV_per_atom": 18, "cohesive_energy_eV_per_atom": 3.79, "band_gap_eV": 0.0, "states_at_fermi_level_per_eV_per_atom": 0.28, "unenhanced_sommerfeld_coefficient_mJ_per_K2_per_mol_of_atoms": 0.65, "density_g_per_cm3": 8.37, "volume_Å3_per_atom": 19.58, "magnetic_order": "none", "formation_energy_with_spin_orbit_eV_per_atom": -0.049, "band_gap_with_spin_orbit_eV": 0.0, "states_at_fermi_level_with_spin_orbit_per_eV_per_atom": 0.28, "dimensions_of_bonding": 3, "is_polar": false, "nearest_neighbours_Å": {"Co–Sn": 2.66, "Ni–Sn": 2.68}, "neighbours": {"Co": "8 Sn at 2.66 Å [cube]", "Ni": "8 Sn at 2.68 Å [cube]", "Sn": "2 Co at 2.66 Å, 2 Ni at 2.68 Å and 6 Sn (1 at 3.05, 4 at 3.09 and 1 at 3.11 Å)"}, "lowest_mixture_of_other_formulas": [{"formula": "Sn", "share_of_atoms": 0.5}, {"formula": "NiSn", "space_group": "P6_3/mmc", "share_of_atoms": 0.333, "formation_energy_eV_per_atom": -0.21}, {"formula": "Co", "share_of_atoms": 0.167}], "energy_above_that_mixture_meV_per_atom": 18}, "notes_on_the_results": {"notes": ["The formation energy is relative to ferromagnetic fcc Co (lower in r²SCAN than its usual form), ferromagnetic fcc Ni and grey Sn.", "Another structure of this formula, one built by analogy with a form of CoNiSi₄, in space group R-3m, lies 2 meV per atom above the crystal, which counts as a tie, and has nearly the same volume.", "No lower state came from starting with parallel or opposed spins."]}, "run_times": {"relaxation_and_ground_state": ["The learned potential PET-OMat, first guess at the structure, which DFT may not use (6 atoms): 9 s on 4 vCPUs (Intel Xeon).", "r²SCAN single point, 10 runs: from 7 s (6 atoms, 72 k-points, spin-polarised) to 38 s (12 atoms, 128 k-points, spin-polarised, light settings) on 4 vCPUs, summing to 2.6 min.", "r²SCAN relaxation (6 atoms, 288 k-points, 5 steps): 11 s on 4 vCPUs (AMD EPYC).", "r²SCAN relaxation (6 atoms, 720 k-points, 4 steps): 7 s on 16 vCPUs (AMD EPYC).", "r²SCAN single point with band energies (6 atoms, 392 k-points, bands at 186 k-points): 14 s on 4 vCPUs (AMD EPYC).", "r²SCAN single point with density of states (6 atoms, 245 k-points, 1,960-point k-mesh for the density of states): 12 s on 4 vCPUs (AMD EPYC).", "r²SCAN+SOC single point with density of states (6 atoms, 245 k-points, 1,960-point k-mesh for the density of states): 18 s on 16 vCPUs (AMD EPYC).", "Together these used 20 vCPU-minutes."]}}